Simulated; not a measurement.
{"formula": "Sr5Ge2P6", "space_group": "Pbam", "property": "spin–orbit splittings at the band edges", "method": {"name": "r²SCAN with spin–orbit coupling", "program": "dft", "known_error": "In our tests on 11 semiconductors with no atom heavier than tellurium, r²SCAN's split-off energies were typically 5% under the measured ones (in Carrier and Wei, arXiv:cond-mat/0403409), while its gaps are usually too narrow, and its spin splittings have had only one test against measurement (Sakano et al., arXiv:1205.3005)."}, "notes": ["The bands, and so the gap, were made self-consistent with spin–orbit coupling, with no atom moved.", "The crystal has an inversion, which with time reversal keeps every level twofold, so no band's spins are split.", "Coordinates of k are in the reciprocal axes of the conventional cell."], "caution": "The crystal's structure or ground state is in some doubt; see the notes after the results.", "values": {"r²SCAN_gap_without_the_coupling_eV": 0.29, "r²SCAN_gap_with_the_coupling_eV": 0.29, "valence_top_at": "near k = (0.17, 0.42, 0)", "conduction_bottom_at": "Γ", "valence_spin_splitting_meV": 0, "valence_spin_splitting_coefficient_α_eV_Å": 0, "conduction_spin_splitting_meV": 0, "conduction_spin_splitting_coefficient_α_eV_Å": 0}, "structure": {"cell": {"a": 12.019, "b": 13.649, "c": 4.008}, "sites": [["Sr", "2a", 0, 0, 0], ["Sr", "4g", 0.1203, 0.2383, 0], ["Sr", "4g", 0.1252, 0.571, 0], ["Ge", "4h", 0.2194, 0.9002, 0.5], ["P", "4g", 0.1417, 0.8148, 0], ["P", "4h", 0.0867, 0.397, 0.5], ["P", "4h", 0.1754, 0.0689, 0.5]], "relaxed_in": "r²SCAN+rVV10", "starting_structure": "a guess, made by putting other elements into another crystal's structure, and relaxing or resizing it with learned potentials"}, "ground_state": {"method": "r²SCAN+rVV10", "program": "dft", "energy_above_hull_meV_per_atom": 48, "magnetic_order": "none"}, "notes_on_the_results": {"notes": ["Without the coupling, neither edge is a threefold level that lies clear of the other bands, so no split-off energy is given.", "The remaining notes are on the crystal's structure and ground state.", "In r²SCAN+rVV10, a gap as narrow as this crystal's is often half the real one, or less."]}, "run_times": {"this_property": ["r²SCAN single point (26 atoms, 20 k-points): 19 s on 4 vCPUs (AMD EPYC).", "r²SCAN single point (26 atoms, 81 k-points): 13 s on 16 vCPUs (AMD EPYC).", "r²SCAN single point with band energies, 3 runs (26 atoms, 40 k-points): from 11 s (bands at 10 k-points) to 34 s (bands at 75 k-points) on 16 vCPUs (AMD EPYC), summing to 58 s.", "r²SCAN+SOC single point with band energies (26 atoms, 24 k-points, with a search for the band edges over many further k-points): 35 s on 16 vCPUs (AMD EPYC).", "Together these used 30 vCPU-minutes."]}}